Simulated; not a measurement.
{"formula": "NiMnTeO6", "space_group": "P4_2nm", "property": "orbital make-up of the electronic states", "method": {"name": "r²SCAN+U (U = 2.4 eV on Ni and 1.7 eV on Mn), with Löwdin's projections of the states", "program": "our DFT code", "known_error": "In our tests on eleven compounds of Cr to Ni, VASP's U, which acts on other orbitals than our DFT code's, gave the d states 1 to 9 points more of the valence edge, in one made the lowest empty state another band's, and moved the d states' centre up by up to 0.4 eV and the anion's p down by up to 0.6 in the five where those were compared, while another choice of orbitals often changes a share by 10 to 60% of itself."}, "notes": ["Our DFT code projects the states on free atoms' orbitals, made orthogonal by Löwdin's method, and our own script averages over energy, so counts and shares are approximate.", "A shell's centre is the mean energy of the middle 80% of its filled states, over all its element's atoms, and its marks are the means around their 10% and 90% points. Its count includes its share of the bonds, so a formally empty shell has one too.", "What a shell has below the lowest energy that is counted, as in the 2s bands of N, O and F, is left out, so its count can be short.", "Energies are from the valence-band top, and states are counted down to −12 eV, or −17 for Te 5s. A shell may have gaps between its marks, so its centre is a mean and needn't be a level. Weight in a distant band can pull a mark far out, and the centre too.", "The U lowers the filled states of the shell that it acts on and raises the empty ones, so these figures depend on its size.", "The shares of the highest filled and the lowest empty state are means over any states that are degenerate with them. Those within 0.3 eV can differ, since a flatter band nearby can outweigh that state.", "The rest of the states lies in shells that aren't named, such as most elements' outer s, or in no orbital, as between the atoms. Most metals' empty p shells aren't projected on, so their neighbours' counts and shares take in part of that weight.", "These states are calculated without spin–orbit coupling, which would split Te 5p.", "The remaining notes are on the crystal's structure and ground state.", "In our tests on oxides, the gap in r²SCAN with a U missed measured ones by 0.5 eV on average, and was about as often too wide as too narrow.", "r²SCAN+U can choose the wrong magnetic order, or give one to a crystal that really has none."], "values": {"filled_shells": {"Ni 3d": {"electrons_per_atom": 8.1, "centre_eV": -2.49, "lower_mark_eV": -5.3, "upper_mark_eV": -0.7}, "Mn 3d": {"electrons_per_atom": 4.8, "centre_eV": -4.41, "lower_mark_eV": -6.5, "upper_mark_eV": -1.7}, "Te 5s": {"electrons_per_atom": 0.7, "centre_eV": -10.36, "lower_mark_eV": -10.6, "upper_mark_eV": -7.3}, "Te 5p": {"electrons_per_atom": 1.2, "centre_eV": -6.21, "lower_mark_eV": -7.3, "upper_mark_eV": -3.1}, "O 2p": {"electrons_per_atom": 5.0, "centre_eV": -3.34, "lower_mark_eV": -6.7, "upper_mark_eV": -0.9}}, "shares_within_0.3_eV_of_the_valence_band_top_percent": {"O 2p": 68, "Ni 3d": 25, "Mn 3d": 4, "Te 5p": 1, "the rest": 3}, "shares_within_0.3_eV_of_the_conduction_band_bottom_percent": {"Mn 3d": 46, "O 2p": 35, "Te 5s": 5, "Ni 3d": 3, "Te 5p": 1, "the rest": 10}, "shares_of_the_highest_filled_state_percent": {"O 2p": 67, "Ni 3d": 25, "Mn 3d": 5, "the rest": 3}, "shares_of_the_lowest_empty_state_percent": {"Mn 3d": 46, "O 2p": 34, "Te 5s": 7, "Ni 3d": 2, "Te 5p": 1, "the rest": 10}, "other_spins_edge_below_the_valence_band_top_eV": 0.15, "other_spins_edge_above_the_conduction_band_bottom_eV": 1.11, "top_and_bottom_have_opposite_spins": false}, "structure": {"cell": {"a": 4.544, "c": 8.961}, "sites": [["Ni", "2a", 0, 0, 0], ["Mn", "2a", 0, 0, 0.3309], ["Te", "2a", 0, 0, 0.6673], ["O", "4c", 0.1871, 0.1871, 0.4976], ["O", "4c", 0.1989, 0.1989, 0.1727], ["O", "4c", 0.201, 0.201, 0.8269]], "relaxed_in": "r²SCAN+U (U = 2.4 eV on Ni and 1.7 eV on Mn)", "starting_structure": "a calculated one from the Alexandria database"}, "ground_state": {"method": "r²SCAN+U", "program": "our DFT code", "energy_above_hull_meV_per_atom": 0, "magnetic_order": "ferromagnetic"}, "run_times": {"this_property": ["Our DFT code, r²SCAN+U single point with density of states (18 atoms, 196 k-points, 1,008-point k-mesh for the density of states, spin-polarised): 1.9 min on 16 vCPUs (AMD EPYC)."]}}